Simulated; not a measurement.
{"series": "A film of a polar (Pca2₁) fluorite-type crystal (001), 8 cation planes thick, at the polar bulk's lattice, between Mo(110) electrodes, with 1 O removed for each outermost cation at the top face", "what_changes": "the film", "about": "These values are gathered from the members' own records, and the series may have further members that aren't given here. A pair of members is compared in the methods that have both. The methods disagree on it if two put it in opposite orders, each by more than any stated margin, and it's otherwise too close to tell if one is within that margin. Signs are counted likewise. A percentage is null where the mean size is within the margin. Agreement between methods doesn't show that they're right.", "quantities": [{"quantity": "the electron barrier at the top electrode, with the polarisation pointing towards it, with HSE06's band edges, in eV", "methods_and_checks": ["Each is a shorted, periodic stack at 0 K, relaxed in r²SCAN+rVV10 in VASP from one domain, with interfaces that the learned potential PET-MAD proposed. The other methods are single points on that structure. The electrodes are strained onto the film, by amounts and in cells that can differ between members. An alloy is one ordered arrangement. A stack with an electrode of pure Fe, Co or Ni has collinear spin, and any other has no spin, even if it's magnetic. A barrier is the distance from the Fermi level to the film's band edge, extrapolated to its outermost cations along the straight line of the electrostatic potential at its middle's atoms, whose slope is the field. In a polar (001) fluorite that line is fitted with a tail from each face, which falls to 31% a plane, so its field is the one that the middle would have without the faces' distortions. The values with HSE06's edges are r²SCAN+rVV10's, moved by HSE06's shift of the edge in the film's bulk, so for one bulk their changes are r²SCAN+rVV10's own. These ideal interfaces miss our marks against measured ones, which are rough, oxidised and full of defects. Our 52 barriers with HSE06's edges are a mean of 0.6 eV (28%) off, counting three that we couldn't calculate as wholly wrong, and their changes between electrodes 0.47 eV (94%), with 71% of signs right. In GaN the Fermi level always came out too near the valence band, by up to 1.2 eV. In our own tests, HSE06 in the whole stack differed from its edges alone by a mean of 0.15 eV, and by up to 0.7 (25%). An electrode twice as thick moved two stacks' barriers by up to 0.07 eV (3%), and Quantum ESPRESSO matched VASP's PBEsol barriers to a mean of 0.01 eV (under 1%). Faces of nearly the same energy can have very different barriers, and the search can miss a lower one. Between HfO₂, Hf₀.₅Zr₀.₅O₂ and ZrO₂ on one electrode, beyond the usual shift between those films, 30% of the barriers differed by over 0.25 eV (14% of their mean), and the worst by 2.5 eV, which can reverse the change on switching. So such a difference may come from the face that was found, and not from the film or electrode."], "members": [{"member": "HfO₂", "note": "Its cell has 79 Å², with an electrode strained by up to 2%. The film is reconstructed at the face that the polarisation points towards, which can move a barrier by several tenths of an eV. It has doubts on the k-mesh.", "HSE06's edges on r²SCAN+rVV10's line-up": 1.05}, {"member": "Hf₀.₅Zr₀.₅O₂", "note": "Its cell has 79 Å², with an electrode strained by up to 3%. The film is reconstructed at the face that the polarisation points towards, which can move a barrier by several tenths of an eV.", "HSE06's edges on r²SCAN+rVV10's line-up": 0.88}, {"member": "ZrO₂", "note": "Its cell has 80 Å², with an electrode strained by up to 3%. The film is reconstructed at the face that the polarisation points towards, which can move a barrier by several tenths of an eV. It has doubts on the k-mesh and a band edge that may pin a lower method.", "HSE06's edges on r²SCAN+rVV10's line-up": 0.84}]}, {"quantity": "the electron barrier at the top electrode, with the polarisation pointing towards it, in eV", "methods_and_checks": ["Each is a shorted, periodic stack at 0 K, relaxed in r²SCAN+rVV10 in VASP from one domain, with interfaces that the learned potential PET-MAD proposed. The other methods are single points on that structure. The electrodes are strained onto the film, by amounts and in cells that can differ between members. An alloy is one ordered arrangement. A stack with an electrode of pure Fe, Co or Ni has collinear spin, and any other has no spin, even if it's magnetic. A barrier is the distance from the Fermi level to the film's band edge, extrapolated to its outermost cations along the straight line of the electrostatic potential at its middle's atoms, whose slope is the field. In a polar (001) fluorite that line is fitted with a tail from each face, which falls to 31% a plane, so its field is the one that the middle would have without the faces' distortions. These ideal interfaces miss our marks against measured ones, which are rough, oxidised and full of defects. Our 52 barriers with HSE06's edges are a mean of 0.6 eV (28%) off, counting three that we couldn't calculate as wholly wrong, and their changes between electrodes 0.47 eV (94%), with 71% of signs right. In GaN the Fermi level always came out too near the valence band, by up to 1.2 eV. In our own tests, HSE06 in the whole stack differed from its edges alone by a mean of 0.15 eV, and by up to 0.7 (25%). An electrode twice as thick moved two stacks' barriers by up to 0.07 eV (3%), and Quantum ESPRESSO matched VASP's PBEsol barriers to a mean of 0.01 eV (under 1%). Faces of nearly the same energy can have very different barriers, and the search can miss a lower one. Between HfO₂, Hf₀.₅Zr₀.₅O₂ and ZrO₂ on one electrode, beyond the usual shift between those films, 30% of the barriers differed by over 0.25 eV (14% of their mean), and the worst by 2.5 eV, which can reverse the change on switching. So such a difference may come from the face that was found, and not from the film or electrode."], "members": [{"member": "HfO₂", "note": "Its cell has 79 Å², with an electrode strained by up to 2%. The film is reconstructed at the face that the polarisation points towards, which can move a barrier by several tenths of an eV. It has doubts on the k-mesh.", "r²SCAN+rVV10": 0.62, "PBEsol": 0.53, "LDA": 0.49, "RPBE": 0.59, "TASK": 0.85}, {"member": "Hf₀.₅Zr₀.₅O₂", "note": "Its cell has 79 Å², with an electrode strained by up to 3%. The film is reconstructed at the face that the polarisation points towards, which can move a barrier by several tenths of an eV.", "r²SCAN+rVV10": 0.45, "PBEsol": 0.38, "LDA": 0.35, "RPBE": 0.39, "TASK": 0.55}, {"member": "ZrO₂", "note": "Its cell has 80 Å², with an electrode strained by up to 3%. The film is reconstructed at the face that the polarisation points towards, which can move a barrier by several tenths of an eV. It has doubts on the k-mesh and a band edge that may pin a lower method.", "r²SCAN+rVV10": 0.43, "PBEsol": 0.35, "LDA": 0.33, "RPBE": 0.37, "TASK": 0.53}], "agreement": {"margin": 0.05, "all methods": {"on_each_member's_sign": {"agree": 3, "disagree": 0}, "on_each_pair's_order": {"agree": 2, "disagree": 0, "too_close_to_tell": 1}}, "PBEsol against r²SCAN+rVV10": {"on_each_member's_sign": {"agree": 3, "disagree": 0}, "on_each_pair's_order": {"agree": 2, "disagree": 0, "too_close_to_tell": 1}, "mean_difference": -0.08, "mean_absolute_difference_as_percent_of_the_mean_size": 16.0, "mean_absolute_difference_in_changes_between_members_as_percent_of_their_mean_size": 10.5}, "LDA against r²SCAN+rVV10": {"on_each_member's_sign": {"agree": 3, "disagree": 0}, "on_each_pair's_order": {"agree": 2, "disagree": 0, "too_close_to_tell": 1}, "mean_difference": -0.11, "mean_absolute_difference_as_percent_of_the_mean_size": 22.0, "mean_absolute_difference_in_changes_between_members_as_percent_of_their_mean_size": 15.8}, "RPBE against r²SCAN+rVV10": {"on_each_member's_sign": {"agree": 3, "disagree": 0}, "on_each_pair's_order": {"agree": 2, "disagree": 0, "too_close_to_tell": 1}, "mean_difference": -0.05, "mean_absolute_difference_as_percent_of_the_mean_size": 10.0, "mean_absolute_difference_in_changes_between_members_as_percent_of_their_mean_size": 15.8}, "TASK against r²SCAN+rVV10": {"on_each_member's_sign": {"agree": 3, "disagree": 0}, "on_each_pair's_order": {"agree": 2, "disagree": 0, "too_close_to_tell": 1}, "mean_difference": 0.143, "mean_absolute_difference_as_percent_of_the_mean_size": 28.7, "mean_absolute_difference_in_changes_between_members_as_percent_of_their_mean_size": 68.4}}}, {"quantity": "the electron barrier at the top electrode, with the polarisation pointing away from it, with HSE06's band edges, in eV", "methods_and_checks": ["Each is a shorted, periodic stack at 0 K, relaxed in r²SCAN+rVV10 in VASP from one domain, with interfaces that the learned potential PET-MAD proposed. The other methods are single points on that structure. The electrodes are strained onto the film, by amounts and in cells that can differ between members. An alloy is one ordered arrangement. A stack with an electrode of pure Fe, Co or Ni has collinear spin, and any other has no spin, even if it's magnetic. A barrier is the distance from the Fermi level to the film's band edge, extrapolated to its outermost cations along the straight line of the electrostatic potential at its middle's atoms, whose slope is the field. In a polar (001) fluorite that line is fitted with a tail from each face, which falls to 31% a plane, so its field is the one that the middle would have without the faces' distortions. The values with HSE06's edges are r²SCAN+rVV10's, moved by HSE06's shift of the edge in the film's bulk, so for one bulk their changes are r²SCAN+rVV10's own. These ideal interfaces miss our marks against measured ones, which are rough, oxidised and full of defects. Our 52 barriers with HSE06's edges are a mean of 0.6 eV (28%) off, counting three that we couldn't calculate as wholly wrong, and their changes between electrodes 0.47 eV (94%), with 71% of signs right. In GaN the Fermi level always came out too near the valence band, by up to 1.2 eV. In our own tests, HSE06 in the whole stack differed from its edges alone by a mean of 0.15 eV, and by up to 0.7 (25%). An electrode twice as thick moved two stacks' barriers by up to 0.07 eV (3%), and Quantum ESPRESSO matched VASP's PBEsol barriers to a mean of 0.01 eV (under 1%). Faces of nearly the same energy can have very different barriers, and the search can miss a lower one. Between HfO₂, Hf₀.₅Zr₀.₅O₂ and ZrO₂ on one electrode, beyond the usual shift between those films, 30% of the barriers differed by over 0.25 eV (14% of their mean), and the worst by 2.5 eV, which can reverse the change on switching. So such a difference may come from the face that was found, and not from the film or electrode."], "members": [{"member": "HfO₂", "note": "Its cell has 79 Å², with an electrode strained by up to 2%. The film is reconstructed at the face that the polarisation points towards, which can move a barrier by several tenths of an eV. It has doubts on the k-mesh.", "HSE06's edges on r²SCAN+rVV10's line-up": 2.08}, {"member": "Hf₀.₅Zr₀.₅O₂", "note": "Its cell has 79 Å², with an electrode strained by up to 3%. The film is reconstructed at the face that the polarisation points towards, which can move a barrier by several tenths of an eV.", "HSE06's edges on r²SCAN+rVV10's line-up": 1.75}, {"member": "ZrO₂", "note": "Its cell has 80 Å², with an electrode strained by up to 3%. The film is reconstructed at the face that the polarisation points towards, which can move a barrier by several tenths of an eV. It has doubts on the k-mesh and a band edge that may pin a lower method.", "HSE06's edges on r²SCAN+rVV10's line-up": 1.61}]}, {"quantity": "the electron barrier at the top electrode, with the polarisation pointing away from it, in eV", "methods_and_checks": ["Each is a shorted, periodic stack at 0 K, relaxed in r²SCAN+rVV10 in VASP from one domain, with interfaces that the learned potential PET-MAD proposed. The other methods are single points on that structure. The electrodes are strained onto the film, by amounts and in cells that can differ between members. An alloy is one ordered arrangement. A stack with an electrode of pure Fe, Co or Ni has collinear spin, and any other has no spin, even if it's magnetic. A barrier is the distance from the Fermi level to the film's band edge, extrapolated to its outermost cations along the straight line of the electrostatic potential at its middle's atoms, whose slope is the field. In a polar (001) fluorite that line is fitted with a tail from each face, which falls to 31% a plane, so its field is the one that the middle would have without the faces' distortions. These ideal interfaces miss our marks against measured ones, which are rough, oxidised and full of defects. Our 52 barriers with HSE06's edges are a mean of 0.6 eV (28%) off, counting three that we couldn't calculate as wholly wrong, and their changes between electrodes 0.47 eV (94%), with 71% of signs right. In GaN the Fermi level always came out too near the valence band, by up to 1.2 eV. In our own tests, HSE06 in the whole stack differed from its edges alone by a mean of 0.15 eV, and by up to 0.7 (25%). An electrode twice as thick moved two stacks' barriers by up to 0.07 eV (3%), and Quantum ESPRESSO matched VASP's PBEsol barriers to a mean of 0.01 eV (under 1%). Faces of nearly the same energy can have very different barriers, and the search can miss a lower one. Between HfO₂, Hf₀.₅Zr₀.₅O₂ and ZrO₂ on one electrode, beyond the usual shift between those films, 30% of the barriers differed by over 0.25 eV (14% of their mean), and the worst by 2.5 eV, which can reverse the change on switching. So such a difference may come from the face that was found, and not from the film or electrode."], "members": [{"member": "HfO₂", "note": "Its cell has 79 Å², with an electrode strained by up to 2%. The film is reconstructed at the face that the polarisation points towards, which can move a barrier by several tenths of an eV. It has doubts on the k-mesh.", "r²SCAN+rVV10": 1.65, "PBEsol": 1.4, "LDA": 1.32, "RPBE": 1.52, "TASK": 2.09}, {"member": "Hf₀.₅Zr₀.₅O₂", "note": "Its cell has 79 Å², with an electrode strained by up to 3%. The film is reconstructed at the face that the polarisation points towards, which can move a barrier by several tenths of an eV.", "r²SCAN+rVV10": 1.33, "PBEsol": 1.11, "LDA": 1.05, "RPBE": 1.17, "TASK": 1.61}, {"member": "ZrO₂", "note": "Its cell has 80 Å², with an electrode strained by up to 3%. The film is reconstructed at the face that the polarisation points towards, which can move a barrier by several tenths of an eV. It has doubts on the k-mesh and a band edge that may pin a lower method.", "r²SCAN+rVV10": 1.2, "PBEsol": 1.0, "LDA": 0.95, "RPBE": 1.05, "TASK": 1.46}], "agreement": {"margin": 0.05, "all methods": {"on_each_member's_sign": {"agree": 3, "disagree": 0}, "on_each_pair's_order": {"agree": 3, "disagree": 0}}, "PBEsol against r²SCAN+rVV10": {"on_each_member's_sign": {"agree": 3, "disagree": 0}, "on_each_pair's_order": {"agree": 3, "disagree": 0}, "mean_difference": -0.223, "mean_absolute_difference_as_percent_of_the_mean_size": 16.0, "mean_absolute_difference_in_changes_between_members_as_percent_of_their_mean_size": 11.1}, "LDA against r²SCAN+rVV10": {"on_each_member's_sign": {"agree": 3, "disagree": 0}, "on_each_pair's_order": {"agree": 3, "disagree": 0}, "mean_difference": -0.287, "mean_absolute_difference_as_percent_of_the_mean_size": 20.6, "mean_absolute_difference_in_changes_between_members_as_percent_of_their_mean_size": 17.8}, "RPBE against r²SCAN+rVV10": {"on_each_member's_sign": {"agree": 3, "disagree": 0}, "on_each_pair's_order": {"agree": 3, "disagree": 0}, "mean_difference": -0.147, "mean_absolute_difference_as_percent_of_the_mean_size": 10.5, "mean_absolute_difference_in_changes_between_members_as_percent_of_their_mean_size": 6.7}, "TASK against r²SCAN+rVV10": {"on_each_member's_sign": {"agree": 3, "disagree": 0}, "on_each_pair's_order": {"agree": 3, "disagree": 0}, "mean_difference": 0.327, "mean_absolute_difference_as_percent_of_the_mean_size": 23.4, "mean_absolute_difference_in_changes_between_members_as_percent_of_their_mean_size": 40.0}}}, {"quantity": "the upward polarisation in the film's middle, as a share of the bulk's at the same strain, after relaxing from the upward state", "methods_and_checks": ["Each is a shorted, periodic stack at 0 K, relaxed in r²SCAN+rVV10 in VASP from one domain, with interfaces that the learned potential PET-MAD proposed. The other methods are single points on that structure. The electrodes are strained onto the film, by amounts and in cells that can differ between members. An alloy is one ordered arrangement. A stack with an electrode of pure Fe, Co or Ni has collinear spin, and any other has no spin, even if it's magnetic. The barriers' changes on switching also miss our mark. Eight are a mean of 0.7 eV (130%) from measured ones, which is worse than guessing no change. SrRuO₃'s screening length on BaTiO₃ is 2.1 and 3.4 times two measured ones. An electrode twice as thick moved two stacks' changes by 0.05 eV (14 and 10%). Faces of nearly the same energy can have very different barriers, and the search can miss a lower one. Between HfO₂, Hf₀.₅Zr₀.₅O₂ and ZrO₂ on one electrode, beyond the usual shift between those films, 30% of the barriers differed by over 0.25 eV (14% of their mean), and the worst by 2.5 eV, which can reverse the change on switching. So such a difference may come from the face that was found, and not from the film or electrode."], "members": [{"member": "HfO₂", "note": "Its cell has 79 Å², with an electrode strained by up to 2%. The film is reconstructed at the face that the polarisation points towards, which can move a barrier by several tenths of an eV. It has doubts on the k-mesh.", "r²SCAN+rVV10": 0.81}, {"member": "Hf₀.₅Zr₀.₅O₂", "note": "Its cell has 79 Å², with an electrode strained by up to 3%. The film is reconstructed at the face that the polarisation points towards, which can move a barrier by several tenths of an eV.", "r²SCAN+rVV10": 0.79}, {"member": "ZrO₂", "note": "Its cell has 80 Å², with an electrode strained by up to 3%. The film is reconstructed at the face that the polarisation points towards, which can move a barrier by several tenths of an eV. It has doubts on the k-mesh and a band edge that may pin a lower method.", "r²SCAN+rVV10": 0.78}]}, {"quantity": "the downward polarisation in the film's middle, as a share of the bulk's at the same strain, after relaxing from the downward state", "methods_and_checks": ["Each is a shorted, periodic stack at 0 K, relaxed in r²SCAN+rVV10 in VASP from one domain, with interfaces that the learned potential PET-MAD proposed. The other methods are single points on that structure. The electrodes are strained onto the film, by amounts and in cells that can differ between members. An alloy is one ordered arrangement. A stack with an electrode of pure Fe, Co or Ni has collinear spin, and any other has no spin, even if it's magnetic. The barriers' changes on switching also miss our mark. Eight are a mean of 0.7 eV (130%) from measured ones, which is worse than guessing no change. SrRuO₃'s screening length on BaTiO₃ is 2.1 and 3.4 times two measured ones. An electrode twice as thick moved two stacks' changes by 0.05 eV (14 and 10%). Faces of nearly the same energy can have very different barriers, and the search can miss a lower one. Between HfO₂, Hf₀.₅Zr₀.₅O₂ and ZrO₂ on one electrode, beyond the usual shift between those films, 30% of the barriers differed by over 0.25 eV (14% of their mean), and the worst by 2.5 eV, which can reverse the change on switching. So such a difference may come from the face that was found, and not from the film or electrode."], "members": [{"member": "HfO₂", "note": "Its cell has 79 Å², with an electrode strained by up to 2%. The film is reconstructed at the face that the polarisation points towards, which can move a barrier by several tenths of an eV. It has doubts on the k-mesh.", "r²SCAN+rVV10": 1.1}, {"member": "Hf₀.₅Zr₀.₅O₂", "note": "Its cell has 79 Å², with an electrode strained by up to 3%. The film is reconstructed at the face that the polarisation points towards, which can move a barrier by several tenths of an eV.", "r²SCAN+rVV10": 1.04}, {"member": "ZrO₂", "note": "Its cell has 80 Å², with an electrode strained by up to 3%. The film is reconstructed at the face that the polarisation points towards, which can move a barrier by several tenths of an eV. It has doubts on the k-mesh and a band edge that may pin a lower method.", "r²SCAN+rVV10": 1.02}]}, {"quantity": "the top electrode's electron barrier with the polarisation pointing away from it, less that with it pointing towards it, in eV", "methods_and_checks": ["Each is a shorted, periodic stack at 0 K, relaxed in r²SCAN+rVV10 in VASP from one domain, with interfaces that the learned potential PET-MAD proposed. The other methods are single points on that structure. The electrodes are strained onto the film, by amounts and in cells that can differ between members. An alloy is one ordered arrangement. A stack with an electrode of pure Fe, Co or Ni has collinear spin, and any other has no spin, even if it's magnetic. A barrier is the distance from the Fermi level to the film's band edge, extrapolated to its outermost cations along the straight line of the electrostatic potential at its middle's atoms, whose slope is the field. In a polar (001) fluorite that line is fitted with a tail from each face, which falls to 31% a plane, so its field is the one that the middle would have without the faces' distortions. A cubic electrode on a perovskite starts from one registry in both polarities, and otherwise each polarity has its own lowest interfaces. A change in their bonding can outweigh the imperfect screening, and reverse the sign. The barriers' changes on switching also miss our mark. Eight are a mean of 0.7 eV (130%) from measured ones, which is worse than guessing no change. SrRuO₃'s screening length on BaTiO₃ is 2.1 and 3.4 times two measured ones. An electrode twice as thick moved two stacks' changes by 0.05 eV (14 and 10%). Faces of nearly the same energy can have very different barriers, and the search can miss a lower one. Between HfO₂, Hf₀.₅Zr₀.₅O₂ and ZrO₂ on one electrode, beyond the usual shift between those films, 30% of the barriers differed by over 0.25 eV (14% of their mean), and the worst by 2.5 eV, which can reverse the change on switching. So such a difference may come from the face that was found, and not from the film or electrode."], "members": [{"member": "HfO₂", "note": "Its cell has 79 Å², with an electrode strained by up to 2%. The film is reconstructed at the face that the polarisation points towards, which can move a barrier by several tenths of an eV. It has doubts on the k-mesh.", "r²SCAN+rVV10": 1.03, "PBEsol": 0.87, "LDA": 0.83, "RPBE": 0.93, "TASK": 1.23}, {"member": "Hf₀.₅Zr₀.₅O₂", "note": "Its cell has 79 Å², with an electrode strained by up to 3%. The film is reconstructed at the face that the polarisation points towards, which can move a barrier by several tenths of an eV.", "r²SCAN+rVV10": 0.87, "PBEsol": 0.73, "LDA": 0.7, "RPBE": 0.77, "TASK": 1.06}, {"member": "ZrO₂", "note": "Its cell has 80 Å², with an electrode strained by up to 3%. The film is reconstructed at the face that the polarisation points towards, which can move a barrier by several tenths of an eV. It has doubts on the k-mesh and a band edge that may pin a lower method.", "r²SCAN+rVV10": 0.77, "PBEsol": 0.64, "LDA": 0.62, "RPBE": 0.68, "TASK": 0.93}], "agreement": {"margin": 0.05, "all methods": {"on_each_member's_sign": {"agree": 3, "disagree": 0}, "on_each_pair's_order": {"agree": 3, "disagree": 0}}, "PBEsol against r²SCAN+rVV10": {"on_each_member's_sign": {"agree": 3, "disagree": 0}, "on_each_pair's_order": {"agree": 3, "disagree": 0}, "mean_difference": -0.143, "mean_absolute_difference_as_percent_of_the_mean_size": 16.1, "mean_absolute_difference_in_changes_between_members_as_percent_of_their_mean_size": 11.5}, "LDA against r²SCAN+rVV10": {"on_each_member's_sign": {"agree": 3, "disagree": 0}, "on_each_pair's_order": {"agree": 3, "disagree": 0}, "mean_difference": -0.173, "mean_absolute_difference_as_percent_of_the_mean_size": 19.5, "mean_absolute_difference_in_changes_between_members_as_percent_of_their_mean_size": 19.2}, "RPBE against r²SCAN+rVV10": {"on_each_member's_sign": {"agree": 3, "disagree": 0}, "on_each_pair's_order": {"agree": 3, "disagree": 0}, "mean_difference": -0.0967, "mean_absolute_difference_as_percent_of_the_mean_size": 10.9, "mean_absolute_difference_in_changes_between_members_as_percent_of_their_mean_size": 3.8}, "TASK against r²SCAN+rVV10": {"on_each_member's_sign": {"agree": 3, "disagree": 0}, "on_each_pair's_order": {"agree": 3, "disagree": 0}, "mean_difference": 0.183, "mean_absolute_difference_as_percent_of_the_mean_size": 20.6, "mean_absolute_difference_in_changes_between_members_as_percent_of_their_mean_size": 15.4}}}, {"quantity": "the top electrode's effective screening length, in Å", "methods_and_checks": ["Each is a shorted, periodic stack at 0 K, relaxed in r²SCAN+rVV10 in VASP from one domain, with interfaces that the learned potential PET-MAD proposed. The other methods are single points on that structure. The electrodes are strained onto the film, by amounts and in cells that can differ between members. An alloy is one ordered arrangement. A stack with an electrode of pure Fe, Co or Ni has collinear spin, and any other has no spin, even if it's magnetic. A barrier is the distance from the Fermi level to the film's band edge, extrapolated to its outermost cations along the straight line of the electrostatic potential at its middle's atoms, whose slope is the field. In a polar (001) fluorite that line is fitted with a tail from each face, which falls to 31% a plane, so its field is the one that the middle would have without the faces' distortions. The effective screening length is ε₀ times the barrier's change on switching, over the displacement field's. A cubic electrode on a perovskite starts from one registry in both polarities, and otherwise each polarity has its own lowest interfaces. A change in their bonding can outweigh the imperfect screening, and reverse the sign. The barriers' changes on switching also miss our mark. Eight are a mean of 0.7 eV (130%) from measured ones, which is worse than guessing no change. SrRuO₃'s screening length on BaTiO₃ is 2.1 and 3.4 times two measured ones. An electrode twice as thick moved two stacks' changes by 0.05 eV (14 and 10%). Faces of nearly the same energy can have very different barriers, and the search can miss a lower one. Between HfO₂, Hf₀.₅Zr₀.₅O₂ and ZrO₂ on one electrode, beyond the usual shift between those films, 30% of the barriers differed by over 0.25 eV (14% of their mean), and the worst by 2.5 eV, which can reverse the change on switching. So such a difference may come from the face that was found, and not from the film or electrode."], "members": [{"member": "HfO₂", "note": "Its cell has 79 Å², with an electrode strained by up to 2%. The film is reconstructed at the face that the polarisation points towards, which can move a barrier by several tenths of an eV. It has doubts on the k-mesh.", "r²SCAN+rVV10": 0.088}, {"member": "Hf₀.₅Zr₀.₅O₂", "note": "Its cell has 79 Å², with an electrode strained by up to 3%. The film is reconstructed at the face that the polarisation points towards, which can move a barrier by several tenths of an eV.", "r²SCAN+rVV10": 0.079}, {"member": "ZrO₂", "note": "Its cell has 80 Å², with an electrode strained by up to 3%. The film is reconstructed at the face that the polarisation points towards, which can move a barrier by several tenths of an eV. It has doubts on the k-mesh and a band edge that may pin a lower method.", "r²SCAN+rVV10": 0.072}]}, {"quantity": "the built-in voltage, as the top's electron barrier less the bottom's at no displacement field, in V", "methods_and_checks": ["Each is a shorted, periodic stack at 0 K, relaxed in r²SCAN+rVV10 in VASP from one domain, with interfaces that the learned potential PET-MAD proposed. The other methods are single points on that structure. The electrodes are strained onto the film, by amounts and in cells that can differ between members. An alloy is one ordered arrangement. A stack with an electrode of pure Fe, Co or Ni has collinear spin, and any other has no spin, even if it's magnetic. A barrier is the distance from the Fermi level to the film's band edge, extrapolated to its outermost cations along the straight line of the electrostatic potential at its middle's atoms, whose slope is the field. In a polar (001) fluorite that line is fitted with a tail from each face, which falls to 31% a plane, so its field is the one that the middle would have without the faces' distortions. The four built-in voltages that we checked against measurements were a mean of 1.3 V (about 190%) off, and two had the wrong sign. Faces of nearly the same energy can have very different barriers, and the search can miss a lower one. Between HfO₂, Hf₀.₅Zr₀.₅O₂ and ZrO₂ on one electrode, beyond the usual shift between those films, 30% of the barriers differed by over 0.25 eV (14% of their mean), and the worst by 2.5 eV, which can reverse the change on switching. So such a difference may come from the face that was found, and not from the film or electrode."], "members": [{"member": "HfO₂", "note": "Its cell has 79 Å², with an electrode strained by up to 2%. The film is reconstructed at the face that the polarisation points towards, which can move a barrier by several tenths of an eV. It has doubts on the k-mesh.", "r²SCAN+rVV10": -0.94, "PBEsol": -0.84, "LDA": -0.81, "RPBE": -0.87, "TASK": -1.09}, {"member": "Hf₀.₅Zr₀.₅O₂", "note": "Its cell has 79 Å², with an electrode strained by up to 3%. The film is reconstructed at the face that the polarisation points towards, which can move a barrier by several tenths of an eV.", "r²SCAN+rVV10": -0.69, "PBEsol": -0.6, "LDA": -0.58, "RPBE": -0.62, "TASK": -0.82}, {"member": "ZrO₂", "note": "Its cell has 80 Å², with an electrode strained by up to 3%. The film is reconstructed at the face that the polarisation points towards, which can move a barrier by several tenths of an eV. It has doubts on the k-mesh and a band edge that may pin a lower method.", "r²SCAN+rVV10": -0.59, "PBEsol": -0.5, "LDA": -0.49, "RPBE": -0.53, "TASK": -0.7}], "agreement": {"margin": 0.05, "all methods": {"on_each_member's_sign": {"agree": 3, "disagree": 0}, "on_each_pair's_order": {"agree": 3, "disagree": 0}}, "PBEsol against r²SCAN+rVV10": {"on_each_member's_sign": {"agree": 3, "disagree": 0}, "on_each_pair's_order": {"agree": 3, "disagree": 0}, "mean_difference": 0.0933, "mean_absolute_difference_as_percent_of_the_mean_size": 12.6, "mean_absolute_difference_in_changes_between_members_as_percent_of_their_mean_size": 2.9}, "LDA against r²SCAN+rVV10": {"on_each_member's_sign": {"agree": 3, "disagree": 0}, "on_each_pair's_order": {"agree": 3, "disagree": 0}, "mean_difference": 0.113, "mean_absolute_difference_as_percent_of_the_mean_size": 15.3, "mean_absolute_difference_in_changes_between_members_as_percent_of_their_mean_size": 8.6}, "RPBE against r²SCAN+rVV10": {"on_each_member's_sign": {"agree": 3, "disagree": 0}, "on_each_pair's_order": {"agree": 3, "disagree": 0}, "mean_difference": 0.0667, "mean_absolute_difference_as_percent_of_the_mean_size": 9.0, "mean_absolute_difference_in_changes_between_members_as_percent_of_their_mean_size": 2.9}, "TASK against r²SCAN+rVV10": {"on_each_member's_sign": {"agree": 3, "disagree": 0}, "on_each_pair's_order": {"agree": 3, "disagree": 0}, "mean_difference": -0.13, "mean_absolute_difference_as_percent_of_the_mean_size": 17.6, "mean_absolute_difference_in_changes_between_members_as_percent_of_their_mean_size": 11.4}}}, {"quantity": "the energy polarised upwards less downwards, in J/m²", "methods_and_checks": ["Each is a shorted, periodic stack at 0 K, relaxed in r²SCAN+rVV10 in VASP from one domain, with interfaces that the learned potential PET-MAD proposed. The other methods are single points on that structure. The electrodes are strained onto the film, by amounts and in cells that can differ between members. An alloy is one ordered arrangement. A stack with an electrode of pure Fe, Co or Ni has collinear spin, and any other has no spin, even if it's magnetic. These energies have no measured values to be checked against. Faces of nearly the same energy can have very different barriers, and the search can miss a lower one. Between HfO₂, Hf₀.₅Zr₀.₅O₂ and ZrO₂ on one electrode, beyond the usual shift between those films, 30% of the barriers differed by over 0.25 eV (14% of their mean), and the worst by 2.5 eV, which can reverse the change on switching. So such a difference may come from the face that was found, and not from the film or electrode."], "members": [{"member": "HfO₂", "note": "Its cell has 79 Å², with an electrode strained by up to 2%. The film is reconstructed at the face that the polarisation points towards, which can move a barrier by several tenths of an eV. It has doubts on the k-mesh.", "r²SCAN+rVV10": 0.46, "PBEsol": 0.37, "LDA": 0.34, "RPBE": 0.43}, {"member": "Hf₀.₅Zr₀.₅O₂", "note": "Its cell has 79 Å², with an electrode strained by up to 3%. The film is reconstructed at the face that the polarisation points towards, which can move a barrier by several tenths of an eV.", "r²SCAN+rVV10": 0.31, "PBEsol": 0.25, "LDA": 0.2, "RPBE": 0.33}, {"member": "ZrO₂", "note": "Its cell has 80 Å², with an electrode strained by up to 3%. The film is reconstructed at the face that the polarisation points towards, which can move a barrier by several tenths of an eV. It has doubts on the k-mesh and a band edge that may pin a lower method.", "r²SCAN+rVV10": 0.27, "PBEsol": 0.21, "LDA": 0.17, "RPBE": 0.27}], "agreement": {"margin": 0.03, "all methods": {"on_each_member's_sign": {"agree": 3, "disagree": 0}, "on_each_pair's_order": {"agree": 2, "disagree": 0, "too_close_to_tell": 1}}, "PBEsol against r²SCAN+rVV10": {"on_each_member's_sign": {"agree": 3, "disagree": 0}, "on_each_pair's_order": {"agree": 3, "disagree": 0}, "mean_difference": -0.07, "mean_absolute_difference_as_percent_of_the_mean_size": 20.2, "mean_absolute_difference_in_changes_between_members_as_percent_of_their_mean_size": 15.8}, "LDA against r²SCAN+rVV10": {"on_each_member's_sign": {"agree": 3, "disagree": 0}, "on_each_pair's_order": {"agree": 2, "disagree": 0, "too_close_to_tell": 1}, "mean_difference": -0.11, "mean_absolute_difference_as_percent_of_the_mean_size": 31.7, "mean_absolute_difference_in_changes_between_members_as_percent_of_their_mean_size": 10.5}, "RPBE against r²SCAN+rVV10": {"on_each_member's_sign": {"agree": 3, "disagree": 0}, "on_each_pair's_order": {"agree": 3, "disagree": 0}, "mean_difference": -0.00333, "mean_absolute_difference_as_percent_of_the_mean_size": 4.8, "mean_absolute_difference_in_changes_between_members_as_percent_of_their_mean_size": 26.3}}}, {"quantity": "the energy of the change, with the film polarised upwards, in eV for each atom or OH added, removed or replaced, against the gases' molecules", "methods_and_checks": ["Each is a shorted, periodic stack at 0 K, relaxed in r²SCAN+rVV10 in VASP from one domain, with interfaces that the learned potential PET-MAD proposed. The other methods are single points on that structure. The electrodes are strained onto the film, by amounts and in cells that can differ between members. An alloy is one ordered arrangement. A stack with an electrode of pure Fe, Co or Ni has collinear spin, and any other has no spin, even if it's magnetic. These energies have no measured values to be checked against. Faces of nearly the same energy can have very different barriers, and the search can miss a lower one. Between HfO₂, Hf₀.₅Zr₀.₅O₂ and ZrO₂ on one electrode, beyond the usual shift between those films, 30% of the barriers differed by over 0.25 eV (14% of their mean), and the worst by 2.5 eV, which can reverse the change on switching. So such a difference may come from the face that was found, and not from the film or electrode."], "members": [{"member": "HfO₂", "note": "Its cell has 79 Å², with an electrode strained by up to 2%. The film is reconstructed at the face that the polarisation points towards, which can move a barrier by several tenths of an eV. It has doubts on the k-mesh.", "r²SCAN+rVV10": 4.93, "PBEsol": 4.58, "LDA": 5.03, "RPBE": 4.05}, {"member": "Hf₀.₅Zr₀.₅O₂", "note": "Its cell has 79 Å², with an electrode strained by up to 3%. The film is reconstructed at the face that the polarisation points towards, which can move a barrier by several tenths of an eV.", "r²SCAN+rVV10": 4.84, "PBEsol": 4.5, "LDA": 4.96, "RPBE": 3.97}, {"member": "ZrO₂", "note": "Its cell has 80 Å², with an electrode strained by up to 3%. The film is reconstructed at the face that the polarisation points towards, which can move a barrier by several tenths of an eV. It has doubts on the k-mesh and a band edge that may pin a lower method.", "r²SCAN+rVV10": 4.78, "PBEsol": 4.46, "LDA": 4.91, "RPBE": 3.92}], "agreement": {"margin": 0.05, "all methods": {"on_each_member's_sign": {"agree": 3, "disagree": 0}, "on_each_pair's_order": {"agree": 2, "disagree": 0, "too_close_to_tell": 1}}, "PBEsol against r²SCAN+rVV10": {"on_each_member's_sign": {"agree": 3, "disagree": 0}, "on_each_pair's_order": {"agree": 2, "disagree": 0, "too_close_to_tell": 1}, "mean_difference": -0.337, "mean_absolute_difference_as_percent_of_the_mean_size": 6.9, "mean_absolute_difference_in_changes_between_members_as_percent_of_their_mean_size": 20.0}, "LDA against r²SCAN+rVV10": {"on_each_member's_sign": {"agree": 3, "disagree": 0}, "on_each_pair's_order": {"agree": 2, "disagree": 0, "too_close_to_tell": 1}, "mean_difference": 0.117, "mean_absolute_difference_as_percent_of_the_mean_size": 2.4, "mean_absolute_difference_in_changes_between_members_as_percent_of_their_mean_size": 20.0}, "RPBE against r²SCAN+rVV10": {"on_each_member's_sign": {"agree": 3, "disagree": 0}, "on_each_pair's_order": {"agree": 2, "disagree": 0, "too_close_to_tell": 1}, "mean_difference": -0.87, "mean_absolute_difference_as_percent_of_the_mean_size": 17.9, "mean_absolute_difference_in_changes_between_members_as_percent_of_their_mean_size": 13.3}}}, {"quantity": "the energy of the change, with the film polarised downwards, in eV for each atom or OH added, removed or replaced, against the gases' molecules", "methods_and_checks": ["Each is a shorted, periodic stack at 0 K, relaxed in r²SCAN+rVV10 in VASP from one domain, with interfaces that the learned potential PET-MAD proposed. The other methods are single points on that structure. The electrodes are strained onto the film, by amounts and in cells that can differ between members. An alloy is one ordered arrangement. A stack with an electrode of pure Fe, Co or Ni has collinear spin, and any other has no spin, even if it's magnetic. These energies have no measured values to be checked against. Faces of nearly the same energy can have very different barriers, and the search can miss a lower one. Between HfO₂, Hf₀.₅Zr₀.₅O₂ and ZrO₂ on one electrode, beyond the usual shift between those films, 30% of the barriers differed by over 0.25 eV (14% of their mean), and the worst by 2.5 eV, which can reverse the change on switching. So such a difference may come from the face that was found, and not from the film or electrode."], "members": [{"member": "HfO₂", "note": "Its cell has 79 Å², with an electrode strained by up to 2%. The film is reconstructed at the face that the polarisation points towards, which can move a barrier by several tenths of an eV. It has doubts on the k-mesh.", "r²SCAN+rVV10": 4.56, "PBEsol": 4.27, "LDA": 4.75, "RPBE": 3.7}, {"member": "Hf₀.₅Zr₀.₅O₂", "note": "Its cell has 79 Å², with an electrode strained by up to 3%. The film is reconstructed at the face that the polarisation points towards, which can move a barrier by several tenths of an eV.", "r²SCAN+rVV10": 4.58, "PBEsol": 4.3, "LDA": 4.79, "RPBE": 3.7}, {"member": "ZrO₂", "note": "Its cell has 80 Å², with an electrode strained by up to 3%. The film is reconstructed at the face that the polarisation points towards, which can move a barrier by several tenths of an eV. It has doubts on the k-mesh and a band edge that may pin a lower method.", "r²SCAN+rVV10": 4.56, "PBEsol": 4.29, "LDA": 4.77, "RPBE": 3.7}], "agreement": {"margin": 0.05, "all methods": {"on_each_member's_sign": {"agree": 3, "disagree": 0}, "on_each_pair's_order": {"agree": 0, "disagree": 0, "too_close_to_tell": 3}}, "PBEsol against r²SCAN+rVV10": {"on_each_member's_sign": {"agree": 3, "disagree": 0}, "on_each_pair's_order": {"agree": 0, "disagree": 0, "too_close_to_tell": 3}, "mean_difference": -0.28, "mean_absolute_difference_as_percent_of_the_mean_size": 6.1, "mean_absolute_difference_in_changes_between_members_as_percent_of_their_mean_size": null}, "LDA against r²SCAN+rVV10": {"on_each_member's_sign": {"agree": 3, "disagree": 0}, "on_each_pair's_order": {"agree": 0, "disagree": 0, "too_close_to_tell": 3}, "mean_difference": 0.203, "mean_absolute_difference_as_percent_of_the_mean_size": 4.5, "mean_absolute_difference_in_changes_between_members_as_percent_of_their_mean_size": null}, "RPBE against r²SCAN+rVV10": {"on_each_member's_sign": {"agree": 3, "disagree": 0}, "on_each_pair's_order": {"agree": 0, "disagree": 0, "too_close_to_tell": 3}, "mean_difference": -0.867, "mean_absolute_difference_as_percent_of_the_mean_size": 19.0, "mean_absolute_difference_in_changes_between_members_as_percent_of_their_mean_size": null}}}]}